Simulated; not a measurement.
{"formula": "Ca2Rh12Ge7", "space_group": "P-6", "property": "plasma frequency and Fermi velocity", "method": {"name": "r²SCAN", "program": "The DFT code and BoltzTraP2 26.3.1", "known_error": "In our tests on 28 metals, its plasma frequencies missed the measured ones by 13% in the median and were mostly too high, most of all in the magnets Fe and FeSn, at 1.7 and 2.6 times the measured."}, "notes": ["BoltzTraP2 interpolated the bands from 1464 irreducible k-points. The sums over the Fermi surface are at 300 K, without spin–orbit coupling. The plasma frequency is Drude's, unscreened. All electrons are taken to have one mean free path λ, which isn't calculated. Correlations that make electrons heavier are left out."], "structure": {"cell": {"a": 9.826, "c": 3.917}, "sites": [["Ca", "1a", 0, 0, 0], ["Ca", "1d", "1/3", "2/3", 0.5], ["Rh", "3j", 0.1065, 0.3931, 0], ["Rh", "3j", 0.3896, 0.2111, 0], ["Rh", "3k", 0.0506, 0.7704, 0.5], ["Rh", "3k", 0.5421, 0.1093, 0.5], ["Ge", "1e", "2/3", "1/3", 0], ["Ge", "3j", 0.0699, 0.6189, 0], ["Ge", "3k", 0.2643, 0.0426, 0.5]], "relaxed_in": "r²SCAN", "starting_structure": "a calculated one from the Alexandria database"}, "values": {"plasma_frequency_eV": 1.98, "rms_fermi_velocity_1e5_m_per_s": 2.19, "resistivity_times_mean_free_path_1e-16_ohm_m2": 30.8, "lowest_plasma_frequency_eV": 1.82, "highest_plasma_frequency_eV": 2.27, "resistivity_times_mean_free_path_along_best_axis_1e-16_ohm_m2": 21.2, "resistivity_times_mean_free_path_along_worst_axis_1e-16_ohm_m2": 39.8}, "ground_state": {"method": "r²SCAN", "program": "dft", "energy_above_hull_meV_per_atom": 0, "magnetic_order": "none"}, "notes_on_the_results": {"notes": ["The plasma frequency is 1.82 eV in the ab plane and 2.27 along c, with a root mean square of 1.98. On their own k-mesh, these sums have 0.49 states per eV and atom at the Fermi level.", "The resistivity times λ is 39.8 × 10⁻¹⁶ Ω m² in the ab plane and 21.2 along c, with a harmonic mean of 30.8."]}, "run_times": {"this_property": ["r²SCAN single point with band energies, 11 runs (21 atoms, 160 k-points): from 16 s (bands at 35 k-points) to 4.5 min (bands at 488 k-points) on 16 vCPUs, summing to 25 min.", "BoltzTraP2, band interpolation and Boltzmann transport, 5 runs (21 atoms, 8 bands): from 4 s (35 irreducible k-points) to 18 s (1,464 irreducible k-points) on 4 vCPUs (AMD EPYC), summing to 37 s.", "Together these used 6.8 vCPU-hours."]}}